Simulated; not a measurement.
{"formula": "ScInO3", "space_group": "R-3", "property": "point defect", "of": {"defect": "interstitial H"}, "method": {"name": "HSE06 supercell at one k-point, with the atoms held where r²SCAN left them after a search in PBEsol, and corrected for its size", "program": "VASP 6.6.1, with our DFT code for the band gap and the permittivities, and pydefect 0.10.1 for the correction", "known_error": "Hydrogen's levels were 0.09 eV from measured ones on average in eight semiconductors, though in wide gaps it came out deep where a shallow state is also seen."}, "notes": ["Charges from +1 to −1 were calculated, in a supercell of 60 atoms whose images lie 9.6 Å apart. There, at one mean-value k-point, away from Γ, VASP relaxed ten defect structures with PBEsol, and then, with r²SCAN, the best at each charge that the defect held. A relaxation stops, often at its first step in the second functional, once it is predicted to gain under 4 meV more in the first or 8 meV in the second, and that gain is counted. One that runs out of steps may have up to 50 meV left. The size correction (after Kumagai and Oba) uses a static permittivity of 14.4 to 16.0 by axis.", "Only its likeliest places were calculated, so a lower one may have been missed. Only the nearest neighbours are listed, so longer bonds may be left out.", "The remaining notes are on the crystal's structure and ground state.", "The gap in r²SCAN is typically 20 to 30% too narrow, by our tests."], "caution": "Some of these results are doubtful; see the notes after them.", "values": {"host_band_gap_eV": 4.88, "stable_charges": [1, -1], "transition_levels": [{"charges": "+1/-1", "above_valence_band_eV": 4.19, "below_conduction_band_eV": 0.68}]}, "structure": {"cell": {"a": 5.418, "c": 14.408}, "sites": [["Sc", "6c", 0, 0, 0.1455], ["In", "6c", 0, 0, 0.3579], ["O", "18f", 0.0082, 0.3029, 0.7519]], "relaxed_in": "r²SCAN", "starting_structure": "a calculated one from the Open Quantum Materials Database"}, "ground_state": {"method": "r²SCAN", "program": "our DFT code", "energy_above_hull_meV_per_atom": 37, "magnetic_order": "none"}, "notes_on_the_results": {"notes": ["VASP then ran HSE06 on four of the defect's structures and on the perfect cell, with the atoms held. Those are the states that were stable in r²SCAN or might become so, and the hybrid hasn't tested any other charge. The valence-band top is the perfect cell's highest level, moved by r²SCAN's step from its k-point to the true top, and the gap of 4.9 eV is HSE06's by our DFT code.", "As the Fermi level rises through the gap, the defect's charge goes from +1 to −1. (+1/−1) lies 4.19 eV above the valence-band top and 0.68 eV below the conduction-band bottom. It takes more than one electron at once (negative U), and there the charge 0 lies 0.65 eV higher by a hydrogen-like estimate.", "Counting from the valence-band top, the study from r²SCAN's energies, in the same gap, has (+1/−1) at 4.04 eV.", "At a charge of +1, it has 1 O at 1.00 Å. At a charge of −1, it has 2 In at 1.88 Å.", "HSE06 often makes so wide a gap too narrow, by a few tenths of an eV or, in the widest, by over 2 eV, so levels may lie further from one edge or both than is given, and one just inside the true gap may be missed."]}, "run_times": {"this_property": ["Our DFT code, r²SCAN single point (10 atoms, 98 k-points): 6 s on 4 vCPUs (Intel Xeon 6975P-C).", "Our DFT code, HSE06 single point with band energies (10 atoms, 50 k-points, bands at 2 k-points): 25 s on 16 vCPUs (AMD EPYC).", "Our DFT code, r²SCAN single point with band energies (10 atoms, 196 k-points, bands at 4 k-points): 4 s on 4 vCPUs (AMD EPYC 9R45).", "Our DFT code, r²SCAN DFPT Γ-point phonons, permittivity and Born charges with their ground state (10 atoms, 98 k-points, further k-points of its own for the field's response): 34 s on 4 vCPUs (Intel Xeon Platinum 8488C).", "pydefect, finite-size charge corrections, 16 runs: 2 to 4 s each on 4 vCPUs (AMD EPYC), summing to 36 s.", "Its runs, timed or not, include those on the perfect crystal, and the semilocal search for the defect's structures."]}}